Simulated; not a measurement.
{"formula": "Rb3Am(PO4)2", "space_group": "P-3m1", "property": "Bader charges", "method": {"name": "r²SCAN, with Bader's analysis of the density", "program": "our DFT code", "known_error": "In our tests on over 100 crystals, our DFT code's and VASP's mean charges of an element differed by 0.01 e in the median, and by about 0.3 e at most, in perchlorates, where our DFT code's match a calculation with all the electrons."}, "notes": ["A Bader charge is not an oxidation state: in a salt it's usually smaller, and in an alloy it also counts how the atoms share the space.", "Our own script averages the atoms' charges, and gives any maximum of the density on a bond between two like atoms of a non-metal or metalloid to those atoms.", "The values leave out spin–orbit coupling.", "The remaining notes are on the crystal's structure and ground state.", "Nearly all the compounds of Am from which the hull is built are copies of like elements' compounds, so a missing competing phase is likelier than usual.", "A partly filled 5f shell has several states in r²SCAN, and a calculation can end in one that is up to 0.1 eV per atom above the lowest, with another gap and another ranking of the magnetic orders. In our tests against measurement, r²SCAN bound trivalent americium too weakly, by about 0.8 eV for each Am atom, and tetravalent by 0.4. So it can make americium divalent where it really isn't.", "The ground state's moments on americium are the spins alone, without the orbital moments that spin–orbit coupling brings. In trivalent americium, the usual kind, the orbital moment cancels the spin, so americium may really have no moment.", "r²SCAN puts the filled 5f levels of americium too high and the empty ones too low, so the real gap may be much wider than r²SCAN's, as it was by 1.5 to 2 eV in our tests of three dioxides.", "With spin–orbit coupling a gap in r²SCAN is usually too narrow, so it needn't be nearer the real one than the gap without.", "r²SCAN can choose the wrong magnetic order, or give one to a crystal that really has none."], "caution": "The crystal's structure or ground state is in some doubt; see the notes after the results.", "values": {"mean_charges_e": {"Rb": 0.88, "Am": 2.21, "P": 3.85, "O": -1.57}, "mean_basin_volumes_Å3": {"Rb": 25.5, "Am": 17.9, "P": 2.8, "O": 17.0}}, "structure": {"cell": {"a": 5.843, "c": 7.995}, "sites": [["Rb", "1a", 0, 0, 0], ["Rb", "2d", "1/3", "2/3", 0.2634], ["Am", "1b", 0, 0, 0.5], ["P", "2d", "1/3", "2/3", 0.7362], ["O", "2d", "1/3", "2/3", 0.9249], ["O", "6i", 0.1893, 0.8107, 0.6674]], "relaxed_in": "r²SCAN", "starting_structure": "a guess, made by putting other elements into another crystal's structure, with its cell estimated from like compounds, by learned potentials and a fit to DFT's volumes"}, "ground_state": {"method": "r²SCAN", "program": "our DFT code", "energy_above_hull_meV_per_atom": 0, "magnetic_order": "antiferromagnetic", "kind_of_order_is_decided_in_this_method": false}, "notes_on_the_results": {"notes": ["The remaining notes are on the crystal's structure and ground state.", "The magnetic order is undecided, since the lowest states are too close to rank with confidence.", "The gap depends on the order: in r²SCAN and on the same k-points, another state, with a net moment of 6.0 μB per formula unit, has a gap that is 0.09 eV narrower."]}, "run_times": {"this_property": ["Our DFT code, r²SCAN single point with Bader charges (28 atoms, 120 k-points, spin-polarised): 2.9 min on 16 vCPUs (Intel Xeon)."]}}